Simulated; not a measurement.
{"formula": "ScMo2O6", "space_group": "P2_1", "property": "relaxed structure and formation energy", "method": {"name": "r²SCAN+U (U = 2.7 eV on Mo)", "program": "dft", "known_error": "On oxides and halides with a U in our tests, it missed measured formation enthalpies by 0.03 eV per atom and volumes by 1% on average. Its competing phases and elements may have used any of our builds. Put on one zero, their energies agreed within 0.13 meV per atom in nine of ten, but about one magnetic run in fifty ended in another state."}, "notes": ["A learned potential took the relaxation's first steps, and DFT finished it. No distortion of lower symmetry was looked for, except any that an order of spins or orbitals brings, so the crystal may be unstable against one.", "The hull is built from a list of measured and predicted phases of these elements, in the same method. Most of those were relaxed by a learned potential and then loosely by DFT, which in a few left the potential's cell as it was.", "The energies of the metals with a U, and of O₂, F₂ and Cl₂, each have a shift that is fitted to measured formation enthalpies.", "A label such as Mo1 counts that element's sites, in the structure's order.", "The formation energy is relative to hcp Sc (ferromagnetic in r²SCAN, unlike the real metal; the moments lower that metal by about 40 meV per Sc atom), Mo's fitted energy and O₂'s fitted energy.", "Our list of phases has no other structure of this formula, so none was compared.", "Its gap is called direct or indirect in the zone of the magnetic cell, which is twice as large as the crystal's primitive cell and folds its bands.", "The gap in r²SCAN+U may be too narrow, but a U on Mo or W can also open a gap in a crystal that is really a metal.", "r²SCAN+U can choose the wrong magnetic order, or give one to a crystal that really has none.", "With a U, an order of the d orbitals can distort a crystal far more than it really does."], "caution": "Some of these results are doubtful; see the notes after them.", "values": {"formation_energy_eV_per_atom": -2.533, "energy_above_hull_meV_per_atom": 33, "band_gap_eV": 0.92, "gap_is_direct": false, "least_direct_gap_eV": 1.1, "density_g_per_cm3": 5.28, "volume_Å3_per_atom": 11.63, "magnetic_order": "antiferromagnetic", "kind_of_order_is_decided_in_this_method": true, "net_moment_μB_per_formula_unit": 0.0, "dimensions_of_bonding": 3, "is_polar": true, "nearest_neighbours_Å": {"Mo–O": 1.88, "Sc–O": 2.06}, "neighbours": {"Sc": "6 O at 2.06 to 2.20 Å [ScO₆ octahedron, angles 75 to 105°]", "Mo1": "6 O at 1.94 to 2.14 Å [MoO₆ octahedron, uneven bonds, angles 79 to 102°]", "Mo2": "6 O at 1.88 to 2.12 Å [MoO₆ octahedron, uneven bonds, angles 78 to 101°]", "O1 and O6": "1 Mo at 1.92 to 1.94 Å and 2 Sc at 2.06 to 2.10 Å", "O2 and O5": "3 Mo at 1.94 to 2.14 Å", "O3 and O4": "2 Mo at 1.88 to 2.08 Å and 1 Sc at 2.12 to 2.20 Å"}, "shortest_distances_of_other_pairs_Å": {"Sc–Mo": 3.12, "Mo–Mo": 3.25, "Sc–Sc": 3.65}, "lowest_mixture_of_other_formulas": [{"formula": "MoO2", "space_group": "P4_2/mnm", "share_of_atoms": 0.5, "formation_energy_eV_per_atom": -2.052, "structure_is_from": "the Materials Project"}, {"formula": "Sc2Mo3O12", "space_group": "Pbcn", "share_of_atoms": 0.315, "formation_energy_eV_per_atom": -2.571, "structure_is_from": "the Materials Project"}, {"formula": "Sc2O3", "space_group": "Ia-3", "share_of_atoms": 0.185, "formation_energy_eV_per_atom": -3.946, "structure_is_from": "the Materials Project"}], "energy_above_that_mixture_meV_per_atom": 33}, "structure": {"cell": {"a": 5.673, "b": 4.685, "c": 7.884, "beta": 92.06}, "sites": [["Sc", "2a", 0.2471, 0, 0.4994], ["Mo", "2a", 0.0832, 0.512, 0.8347], ["Mo", "2a", 0.425, 0.5086, 0.1751], ["O", "2a", 0.0547, 0.6817, 0.6106], ["O", "2a", 0.1237, 0.3132, 0.0638], ["O", "2a", 0.2161, 0.7904, 0.2497], ["O", "2a", 0.2885, 0.201, 0.7392], ["O", "2a", 0.3945, 0.7162, 0.9367], ["O", "2a", 0.4472, 0.3162, 0.3897]], "relaxed_in": "r²SCAN+U (U = 2.7 eV on Mo)", "before_relaxation": {"source": "a calculated one from the Open Quantum Materials Database", "space_group": "P2_1/c", "cell": {"a": 7.541, "b": 4.826, "c": 5.672, "beta": 97.16}, "sites": [["Sc", "2a", 0, 0, 0], ["Mo", "4e", 0.342, 0.009, 0.3719], ["O", "4e", 0.1134, 0.6847, 0.8178], ["O", "4e", 0.2503, 0.2152, 0.0695], ["O", "4e", 0.4331, 0.7252, 0.1569]]}}, "notes_on_the_results": {"notes": ["The crystal's relaxation began in space group P2_1/c with 18 atoms in the primitive cell, and didn't keep that symmetry.", "Through its 6 O, Sc shares edges with 2 Mo, and corners with 4 Sc (Sc–O–Sc 124 to 125°) and 4 Mo. Through its 6 O, each Mo shares edges with 1 Sc and 1 Mo, and corners with 2 Sc and 6 Mo (Mo–O–Mo 126 to 140°).", "Occupations of the d shells' natural orbitals, out of 1 for each spin, with U = 2.7 eV on Mo: Mo1, majority 0.97, 0.94, 0.39, 0.33, 0.31 and minority 0.33, 0.30, 0.21, 0.14 × 2; Mo2, majority 0.97, 0.42, 0.41, 0.37, 0.36 and minority 0.37, 0.35, 0.27, 0.25, 0.17.", "The electrons with a U may settle in several states, and this is the lowest that a search found in this cell. The orbitals with a U have less symmetry than the starting structure, and the atoms were free to follow.", "A U works against bonds between atoms of Mo or W, and favours moments in their place. In our tests the U stretched the Mo–Mo pairs of four halides 0.6 to 0.7 Å beyond their measured lengths, which r²SCAN alone missed by 0.2 to 0.3. It stretched two other crystals' by 0.2, and left several as they were. In this crystal, atoms of Mo or W have moments, and their polyhedra share edges or faces. Not all such neighbours really bond. But if these do, their moments, their couplings and the gap may be false, and a form with shorter bonds may be more stable. An oxide may also seem much more stable than it is: of 36 with such moments, the U lowered the energy above the hull in 28, and by over 100 meV per atom in 11."]}, "run_times": {"relaxation_and_ground_state": ["The learned potential PET-MAD, first guess at the structure, which DFT may not use (18 atoms): 13 s on 4 vCPUs (AMD EPYC).", "r²SCAN+U single point, 14 runs: from 14 s (18 atoms, 48 k-points, spin-polarised) to 59 s (36 atoms, 12 k-points, spin-polarised, light settings) on 4 vCPUs, summing to 8.1 min.", "r²SCAN+U single point, 21 runs (spin-polarised): from 12 s (18 atoms, 48 k-points, light settings) to 47 s (36 atoms, 72 k-points, light settings) on 16 vCPUs, summing to 8.2 min.", "r²SCAN+U search for the lowest filling of the orbitals, 3 runs (spin-polarised, light settings): from 65 s (36 atoms, 9 k-points) to 11 min (18 atoms, 18 k-points) on 4 vCPUs, summing to 16 min.", "r²SCAN+U relaxation, 3 runs (spin-polarised): from 51 s (36 atoms, 100 k-points, 2 steps) to 95 s (36 atoms, 50 k-points, 10 steps) on 16 vCPUs (AMD EPYC), summing to 3.5 min.", "r²SCAN+U relaxation, 2 runs (18 atoms, 90 k-points, spin-polarised, 2 steps): 3 to 4 s each on one H100 GPU.", "r²SCAN+U single point (18 atoms, 144 k-points, spin-polarised, light settings): 3.8 min on 16 vCPUs (AMD EPYC).", "r²SCAN+U single point with band energies, 3 runs (36 atoms, 100 k-points, spin-polarised): from 34 s (bands at 10 k-points) to 2.4 min (bands at 107 k-points) on 16 vCPUs (AMD EPYC), summing to 4.3 min.", "Together these used 6.9 vCPU-hours and 7 s of an H100."]}}